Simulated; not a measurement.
{"formula": "RbKCuAs", "space_group": "P2_1/m", "property": "effective masses", "method": {"name": "r²SCAN+rVV10 without spin–orbit coupling or phonons, as the bare bands' conductivity masses, averaged over each edge's carriers at 300 K", "program": "The DFT code and BoltzTraP2 26.3.1", "known_error": "We have no test on bands as narrow as its holes', whose masses depend strongly on the functional, and whose real carriers often hop as small polarons, while in our tests the electrons' masses of 12 semiconductors were 8% off HSE06's."}, "notes": ["A carrier's mass is the harmonic mean over directions.", "The distance to the next band is the least at one k-point, among the states within 0.1 eV of the edge.", "The remaining notes are on the crystal's structure and ground state.", "The gap in r²SCAN+rVV10 is typically 20 to 30% too narrow, by our tests."], "values": {"electron_mass_mₑ": 0.42, "electron_masses_by_direction_mₑ": {"along b": 0.22, "along a": 0.7, "normal to the ab plane": 0.88}, "electron_density_of_states_mass_mₑ": 0.49, "effective_density_of_conduction_states_at_300_K_per_cm3": 8.6e+18, "conduction_bottom_at": "Γ", "distance_to_the_next_conduction_band_eV": 0.23, "hole_mass_mₑ": 4.4, "hole_masses_by_direction_mₑ": {"at 15° from the normal to the bc plane": 3.5, "along b": 3.6, "at 15° from c": 8.0}, "hole_density_of_states_mass_mₑ": 5.7, "effective_density_of_valence_states_at_300_K_per_cm3": 3.4e+20, "valence_top_at": "Γ", "distance_to_the_next_valence_band_eV": 0.26}, "structure": {"cell": {"a": 6.058, "b": 5.874, "c": 6.719, "beta": 107.31}, "sites": [["Rb", "2e", 0.4505, 0.25, 0.8239], ["K", "2e", 0.8007, 0.25, 0.5027], ["Cu", "2a", 0, 0, 0], ["As", "2e", 0.2127, 0.25, 0.2516]], "relaxed_in": "r²SCAN+rVV10", "starting_structure": "a calculated one from the Open Quantum Materials Database"}, "ground_state": {"method": "r²SCAN+rVV10", "program": "dft", "energy_above_hull_meV_per_atom": 0, "magnetic_order": "none"}, "run_times": {"this_property": ["r²SCAN+rVV10 single point with band energies, 5 runs (8 atoms, 40 k-points): from 7 s (bands at 254 k-points) to 21 s (bands at 289 k-points) on 16 vCPUs (Intel Xeon), summing to 63 s.", "BoltzTraP2, band interpolation and Boltzmann transport (8 atoms, 6 bands, 588 irreducible k-points): 7 s on 4 vCPUs (Intel Xeon).", "Together these used 17 vCPU-minutes."]}}